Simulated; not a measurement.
{"formula": "TiCoPt", "space_group": "Cmcm", "property": "relaxed structure and formation energy", "method": {"name": "r²SCAN", "program": "dft", "known_error": "On magnetic metals in our tests, it missed measured formation enthalpies by 0.08 eV per atom and volumes by 2% on average. Its competing phases and elements may have used any of our builds. Put on one zero, their energies agreed within 0.13 meV per atom in nine of ten, but about one magnetic run in fifty ended in another state."}, "notes": ["A learned potential took the relaxation's first steps, and DFT finished it. No distortion of lower symmetry was looked for, except any that an order of spins or orbitals brings, so the crystal may be unstable against one.", "The values with spin–orbit coupling rest on a further run, with no atom moved and the spins started along c. All the others leave it out.", "The hull is built from a list of measured and predicted phases of these elements, in the same method. Most of those were relaxed by a learned potential and then loosely by DFT, which in a few left the potential's cell as it was.", "In our tests the cohesive energies of 22 transition metals missed by 0.4 eV per atom on average, and a compound carries its elements' errors in proportion.", "The states at the Fermi level are averaged over about 0.1 eV.", "The formation energy is relative to ω-Ti (lower in r²SCAN than its usual form), ferromagnetic fcc Co (lower in r²SCAN than its usual form) and fcc Pt.", "Our list of phases has no other structure of this formula, so none was compared.", "r²SCAN puts the magnetic metals Cr, Fe and Co too low in energy beside many of their compounds, so one that has been made can seem unstable, most of all where that element is among its competing phases. In our tests, the formation energies of CoSb, Co₂P, Zr₂Co, HfCo₂, FeGe, FeSi and Cr₃Si lay about 0.1 to 0.2 eV per atom above measured ones, but those of Pt's alloys with Cr or Fe (CrPt₃, FePt, FePt₃ and Fe₃Pt) lay about as far below.", "r²SCAN can give a metal moments that are too large, or that the real one lacks, and can choose the wrong order."], "structure": {"cell": {"a": 3.725, "b": 11.405, "c": 3.883}, "sites": [["Ti", "4c", 0, 0.1049, 0.25], ["Co", "4c", 0, 0.7485, 0.25], ["Pt", "4c", 0, 0.4129, 0.25]], "relaxed_in": "r²SCAN", "before_relaxation": {"source": "a calculated one from the Alexandria database", "space_group": "Cmcm", "cell": {"a": 3.725, "b": 11.464, "c": 3.872}, "sites": [["Ti", "4c", 0, 0.106, 0.25], ["Co", "4c", 0, 0.7468, 0.25], ["Pt", "4c", 0, 0.4128, 0.25]]}}, "values": {"formation_energy_eV_per_atom": -0.611, "energy_above_hull_meV_per_atom": 59, "cohesive_energy_eV_per_atom": 5.64, "band_gap_eV": 0.0, "states_at_fermi_level_per_eV_per_atom": 0.54, "unenhanced_sommerfeld_coefficient_mJ_per_K2_per_mol_of_atoms": 1.28, "density_g_per_cm3": 12.15, "volume_Å3_per_atom": 13.75, "magnetic_order": "antiferromagnetic", "kind_of_order_is_decided_in_this_method": true, "net_moment_μB_per_formula_unit": 0.0, "formation_energy_with_spin_orbit_eV_per_atom": -0.606, "band_gap_with_spin_orbit_eV": 0.0, "states_at_fermi_level_with_spin_orbit_per_eV_per_atom": 0.54, "dimensions_of_bonding": 3, "is_polar": false, "nearest_neighbours_Å": {"Ti–Co": 2.48, "Co–Pt": 2.64}, "neighbours": {"Ti": "4 Co (2 at 2.48 and 2 at 2.56 Å), 6 Pt (4 at 2.70 and 2 at 2.87 Å) and 2 Ti at 3.08 Å", "Co": "4 Ti (2 at 2.48 and 2 at 2.56 Å), 4 Pt (2 at 2.64 and 2 at 2.68 Å) and 4 Co at 2.69 Å [cuboctahedron]", "Pt": "4 Co (2 at 2.64 and 2 at 2.68 Å), 6 Ti (4 at 2.70 and 2 at 2.87 Å) and 2 Pt at 2.78 Å [cuboctahedron]"}, "lowest_mixture_of_other_formulas": [{"formula": "TiPt", "space_group": "P2_1/m", "share_of_atoms": 0.667, "formation_energy_eV_per_atom": -1.005, "structure_is_by_analogy": true}, {"formula": "Co", "share_of_atoms": 0.333}], "energy_above_that_mixture_meV_per_atom": 59}, "notes_on_the_results": {"notes": ["The relaxed crystal is itself among the listed phases, one from Alexandria."]}, "run_times": {"relaxation_and_ground_state": ["The learned potential PET-OMat, first guess at the structure, which DFT may not use (6 atoms): 7 s on 4 vCPUs (Intel Xeon).", "r²SCAN single point, 2 runs (6 atoms, spin-polarised): 15 s (120 k-points) and 24 s (540 k-points, light settings) on 4 vCPUs (AMD EPYC).", "r²SCAN relaxation, 2 runs (spin-polarised, 6 steps): 9 s (6 atoms, 480 k-points) and 63 s (24 atoms, 126 k-points) on 16 vCPUs.", "r²SCAN single point, 4 runs (6 atoms, light settings): from 10 s (540 k-points) to 17 s (576 k-points, spin-polarised) on 4 vCPUs (AMD EPYC), summing to 53 s.", "r²SCAN single point, 8 runs (12 atoms, spin-polarised): from 10 s (288 k-points, light settings) to 30 s (768 k-points) on 16 vCPUs (AMD EPYC), summing to 2.4 min.", "r²SCAN single point, 2 runs (24 atoms, spin-polarised): 46 s (192 k-points, light settings) and 55 s (384 k-points) on 16 vCPUs (AMD EPYC).", "r²SCAN single point, 3 runs (6 atoms, spin-polarised): from 12 s (768 k-points, light settings) to 35 s (1,050 k-points) on 4 vCPUs, summing to 69 s.", "r²SCAN relaxation, 2 runs (12 atoms, 240 k-points, spin-polarised, 5 steps): 18 to 22 s each on 16 vCPUs (AMD EPYC).", "r²SCAN single point with band energies (12 atoms, 768 k-points, bands at 249 k-points, spin-polarised): 36 s on 16 vCPUs (AMD EPYC).", "r²SCAN single point with density of states (12 atoms, 120 k-points, 960-point k-mesh for the density of states, spin-polarised): 25 s on 16 vCPUs (AMD EPYC).", "r²SCAN+SOC single point with density of states (12 atoms, 120 k-points, 960-point k-mesh for the density of states): 60 s on 16 vCPUs (AMD EPYC).", "Together these used 2.3 vCPU-hours."]}}